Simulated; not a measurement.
{"formula": "CoBe12", "space_group": "I4/mmm", "property": "Bader charges", "method": {"name": "r²SCAN, with Bader's analysis of the density", "program": "our DFT code", "known_error": "In our tests on over 100 crystals, our DFT code's and VASP's mean charges of an element differed by 0.01 e in the median, and by about 0.3 e at most, in perchlorates, where our DFT code's match a calculation with all the electrons."}, "notes": ["Sites are numbered by element in the order of the structure's list, and are given only where an element's atoms differ by 0.05 e or more.", "A Bader charge is not an oxidation state: in a salt it's usually smaller, and in an alloy it also counts how the atoms share the space.", "Our own script averages the atoms' charges, and gives any maximum of the density on a bond between two like atoms of a non-metal or metalloid to those atoms.", "Electrons between the atoms, as in an electride, count as an atom's unless the density has a maximum there.", "The remaining notes are on the crystal's structure and ground state.", "r²SCAN puts the magnetic metals Cr, Fe and Co too low in energy beside many of their compounds, so one that has been made can seem unstable, most of all where that element is among its competing phases."], "structure": {"cell": {"a": 7.144, "c": 4.075}, "sites": [["Co", "2a", 0, 0, 0], ["Be", "8f", 0.25, 0.25, 0.25], ["Be", "8i", 0.3449, 0, 0], ["Be", "8j", 0.2874, 0.5, 0]], "relaxed_in": "r²SCAN", "starting_structure": "a calculated one from the Materials Project"}, "values": {"mean_charges_e": {"Co": -0.56, "Be": 1.21}, "charges_of_unlike_sites_e": {"Be1": 1.16, "Be2": 1.19, "Be3": 1.28}, "mean_basin_volumes_Å3": {"Co": 14.2, "Be": 3.3}, "electrons_outside_the_atoms_per_formula_unit": 13.98}, "ground_state": {"method": "r²SCAN", "program": "our DFT code", "energy_above_hull_meV_per_atom": 59, "magnetic_order": "none"}, "notes_on_the_results": {"notes": ["The density has maxima away from the nuclei, whose 13.98 electrons per formula unit belong to no atom.", "The basins leave out 48% of the cell, where the density is under 0.001 electrons per bohr³ or belongs to no atom."]}, "run_times": {"this_property": ["Our DFT code, r²SCAN single point with Bader charges (13 atoms, 864 k-points): 3.1 min on 4 vCPUs (AMD EPYC)."]}}